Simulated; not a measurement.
{"formula": "Ba4Pb2Zn4B14O31", "space_group": "P1", "property": "relaxed structure and formation energy", "method": {"name": "r²SCAN", "program": "dft", "known_error": "On oxides and halides in our tests, it missed measured formation enthalpies by 0.07 eV per atom and volumes by 1% on average. Its competing phases and elements may have used any of our builds. Put on one zero, their energies agreed within 0.13 meV per atom in nine of ten, but about one magnetic run in fifty ended in another state."}, "notes": ["A learned potential took the relaxation's first steps, and DFT finished it. No distortion of lower symmetry was looked for, except any that an order of spins or orbitals brings, so the crystal may be unstable against one.", "The values with spin–orbit coupling rest on a further run, with no atom moved. All the others leave it out.", "The hull is built from a list of measured and predicted phases of these elements, in the same method. Most of those were relaxed by a learned potential and then loosely by DFT, which in a few left the potential's cell as it was.", "Without spin–orbit coupling, which lowers free atoms of Tl, Pb, Bi and Po, the cohesive energy is too high.", "A label such as Ba1 counts that element's sites, in the structure's order.", "Our list of phases has no other structure of this formula, so none was compared.", "The gap in r²SCAN is typically 20 to 30% too narrow, by our tests.", "With spin–orbit coupling a gap in r²SCAN is usually too narrow, so it needn't be nearer the real one than the gap without."], "caution": "Some of these results are doubtful; see the notes after them.", "structure": {"cell": {"a": 7.021, "b": 7.063, "c": 16.114, "alpha": 79.03, "beta": 82.62, "gamma": 60.36}, "sites": [["Ba", "1a", 0, 0, 0], ["Ba", "1a", 0.0173, 0.5665, 0.2492], ["Ba", "1a", 0.2805, 0.4159, 0.837], ["Ba", "1a", 0.7466, 0.1512, 0.3991], ["Pb", "1a", 0.431, 0.0267, 0.616], ["Pb", "1a", 0.6815, 0.4341, 0.6222], ["Zn", "1a", 0.067, 0.4772, 0.4699], ["Zn", "1a", 0.3509, 0.2845, 0.0743], ["Zn", "1a", 0.6619, 0.2845, 0.1733], ["Zn", "1a", 0.9578, 0.0899, 0.7819], ["B", "1a", 0.1161, 0.5362, 0.6315], ["B", "1a", 0.1263, 0.9665, 0.2141], ["B", "1a", 0.2413, 0.7678, 0.4169], ["B", "1a", 0.3597, 0.044, 0.4248], ["B", "1a", 0.3768, 0.0835, 0.2616], ["B", "1a", 0.3916, 0.919, 0.8274], ["B", "1a", 0.5024, 0.8721, 0.0155], ["B", "1a", 0.5124, 0.6952, 0.2337], ["B", "1a", 0.6298, 0.6465, 0.4238], ["B", "1a", 0.6397, 0.4833, 0.9874], ["B", "1a", 0.6606, 0.5243, 0.8238], ["B", "1a", 0.7813, 0.7981, 0.8325], ["B", "1a", 0.8879, 0.6009, 0.0366], ["B", "1a", 0.9412, 0.9554, 0.6248], ["O", "1a", 0.078, 0.5652, 0.0642], ["O", "1a", 0.083, 0.7273, 0.3994], ["O", "1a", 0.0883, 0.7348, 0.6492], ["O", "1a", 0.1536, 0.1107, 0.2495], ["O", "1a", 0.1866, 0.0852, 0.8373], ["O", "1a", 0.1923, 0.9701, 0.4342], ["O", "1a", 0.3037, 0.3544, 0.6618], ["O", "1a", 0.3059, 0.7565, 0.2063], ["O", "1a", 0.3247, 0.1905, 0.4848], ["O", "1a", 0.336, 0.0792, 0.0166], ["O", "1a", 0.3683, 0.1588, 0.3408], ["O", "1a", 0.4099, 0.2319, 0.1947], ["O", "1a", 0.4397, 0.722, 0.8066], ["O", "1a", 0.4595, 0.6004, 0.4173], ["O", "1a", 0.4691, 0.7183, 0.9884], ["O", "1a", 0.5469, 0.8482, 0.2607], ["O", "1a", 0.5629, 0.9653, 0.8328], ["O", "1a", 0.5809, 0.8458, 0.4429], ["O", "1a", 0.6044, 0.3346, 0.0537], ["O", "1a", 0.6515, 0.4082, 0.9078], ["O", "1a", 0.6773, 0.4866, 0.2336], ["O", "1a", 0.6986, 0.3779, 0.764], ["O", "1a", 0.7087, 0.8124, 0.0424], ["O", "1a", 0.7624, 0.0444, 0.5769], ["O", "1a", 0.8293, 0.5965, 0.8153], ["O", "1a", 0.8351, 0.4784, 0.4157], ["O", "1a", 0.8615, 0.4554, 0.0018], ["O", "1a", 0.9338, 0.0024, 0.189], ["O", "1a", 0.9411, 0.8382, 0.8487], ["O", "1a", 0.967, 0.5333, 0.5862], ["O", "1a", 0.9858, 0.0977, 0.657]], "relaxed_in": "r²SCAN", "before_relaxation": {"source": "a calculated one from the Materials Project", "space_group": "P1", "cell": {"a": 7.111, "b": 7.142, "c": 16.401, "alpha": 79.39, "beta": 83.01, "gamma": 60.39}, "sites": [["Ba", "1a", 0, 0, 0], ["Ba", "1a", 0.0147, 0.567, 0.25], ["Ba", "1a", 0.2791, 0.4157, 0.8378], ["Ba", "1a", 0.7464, 0.1487, 0.4018], ["Pb", "1a", 0.4295, 0.0322, 0.6157], ["Pb", "1a", 0.6788, 0.437, 0.6247], ["Zn", "1a", 0.0647, 0.4768, 0.4711], ["Zn", "1a", 0.3501, 0.2849, 0.0756], ["Zn", "1a", 0.6609, 0.2849, 0.1736], ["Zn", "1a", 0.9562, 0.0899, 0.7811], ["B", "1a", 0.1165, 0.5373, 0.6313], ["B", "1a", 0.1258, 0.9671, 0.2153], ["B", "1a", 0.2411, 0.7671, 0.4183], ["B", "1a", 0.3586, 0.0429, 0.425], ["B", "1a", 0.3752, 0.0841, 0.2626], ["B", "1a", 0.39, 0.9183, 0.8274], ["B", "1a", 0.5021, 0.8705, 0.0162], ["B", "1a", 0.5099, 0.6981, 0.2343], ["B", "1a", 0.6273, 0.6468, 0.4251], ["B", "1a", 0.6387, 0.4841, 0.9872], ["B", "1a", 0.6585, 0.5256, 0.8246], ["B", "1a", 0.7771, 0.7999, 0.8322], ["B", "1a", 0.8857, 0.6009, 0.0361], ["B", "1a", 0.9377, 0.9562, 0.6231], ["O", "1a", 0.0758, 0.5657, 0.063], ["O", "1a", 0.0825, 0.7265, 0.4017], ["O", "1a", 0.0874, 0.7376, 0.6464], ["O", "1a", 0.1535, 0.1118, 0.2495], ["O", "1a", 0.1857, 0.0835, 0.8376], ["O", "1a", 0.1923, 0.9693, 0.4343], ["O", "1a", 0.3039, 0.3593, 0.6627], ["O", "1a", 0.3038, 0.7575, 0.2081], ["O", "1a", 0.3233, 0.1886, 0.4849], ["O", "1a", 0.3359, 0.0766, 0.018], ["O", "1a", 0.3659, 0.1575, 0.3419], ["O", "1a", 0.4065, 0.2349, 0.1968], ["O", "1a", 0.4385, 0.7219, 0.8069], ["O", "1a", 0.4581, 0.6003, 0.4188], ["O", "1a", 0.4685, 0.7179, 0.9889], ["O", "1a", 0.5452, 0.8507, 0.2606], ["O", "1a", 0.5594, 0.9658, 0.833], ["O", "1a", 0.5796, 0.8464, 0.4424], ["O", "1a", 0.6054, 0.3339, 0.0531], ["O", "1a", 0.6492, 0.4111, 0.9079], ["O", "1a", 0.6747, 0.4907, 0.2335], ["O", "1a", 0.6959, 0.3785, 0.7656], ["O", "1a", 0.708, 0.8115, 0.0423], ["O", "1a", 0.7617, 0.0417, 0.5747], ["O", "1a", 0.8257, 0.598, 0.8159], ["O", "1a", 0.8311, 0.4778, 0.4179], ["O", "1a", 0.8593, 0.4561, 0.0014], ["O", "1a", 0.9339, 0.0016, 0.1904], ["O", "1a", 0.937, 0.84, 0.8472], ["O", "1a", 0.9695, 0.5274, 0.5878], ["O", "1a", 0.9783, 0.0988, 0.6565]]}}, "values": {"formation_energy_eV_per_atom": -2.544, "energy_above_hull_meV_per_atom": 0, "cohesive_energy_eV_per_atom": 6.08, "band_gap_eV": 4.17, "gap_is_direct": false, "least_direct_gap_eV": 4.28, "density_g_per_cm3": 4.56, "volume_Å3_per_atom": 12.39, "magnetic_order": "none", "formation_energy_with_spin_orbit_eV_per_atom": -2.534, "band_gap_with_spin_orbit_eV": 3.87, "least_direct_gap_with_spin_orbit_eV": 3.98, "dimensions_of_bonding": 3, "is_polar": true, "nearest_neighbours_Å": {"B–O": 1.35, "Zn–O": 1.92, "Pb–O": 2.23, "Ba–O": 2.72}, "neighbours": {"Ba1 and Ba2": "10 O at 2.73 to 3.03 Å", "Ba3": "10 O (8 at 2.72 to 2.95 and 2 at 3.31 to 3.39 Å) [1 more O at 3.64 Å]", "Ba4": "10 O at 2.74 to 3.43 Å [1 more O at 3.62 Å]", "Pb1": "4 O (3 at 2.23 to 2.39 and 1 at 2.92 Å) [PbO₃ trigonal pyramid; 1 more O at 3.13 Å]", "Pb2": "5 O (3 at 2.25 to 2.40 and 2 at 2.75 to 2.94 Å) [1 more O at 3.37 Å]", "Zn1, Zn2, Zn3 and Zn4": "4 O at 1.92 to 1.99 Å [ZnO₄, with angles of 86 to 126°]", "B1, B2, B3, B6, B7, B8, B9, B12, B13 and B14": "3 O at 1.35 to 1.41 Å", "B4, B5, B10 and B11": "4 O at 1.43 to 1.52 Å", "O1, O2, O5, O26, O28 and O29": "1 B at 1.35 Å, 1 Zn at 1.92 to 1.96 Å (B–O–Zn 116 to 127°) and 2 Ba at 2.72 to 3.03 Å", "O3": "2 B at 1.39 and 1.40 Å (134° apart) and 1 Ba at 3.39 Å", "O4": "2 B at 1.36 and 1.52 Å (123° apart) and 2 Ba at 2.87 and 3.43 Å", "O6, O8, O13, O14, O15, O16, O17, O18, O23, O25 and O27": "2 B at 1.36 to 1.51 Å (120 to 124° apart) and 1 Ba at 2.81 to 2.90 Å", "O7 and O24": "1 B at 1.36 to 1.37 Å, 2 Pb (1 at 2.27 to 2.39 and 1 at 2.75 to 2.94 Å) and 1 Ba at 2.82 to 2.91 Å", "O9 and O22": "1 B at 1.45 to 1.46 Å, 1 Zn at 1.93 to 1.94 Å (B–O–Zn 115 to 116°), 1 Pb at 2.23 to 2.25 Å and 1 Ba at 2.92 to 3.01 Å", "O10 and O21": "1 B at 1.35 Å, 1 Zn at 1.92 Å (B–O–Zn 122°) and 2 Ba (1 at 2.73 to 2.76 and 1 at 3.12 to 3.31 Å)", "O11 and O20": "2 B at 1.45 to 1.46 Å (126° apart) and 2 Ba at 2.90 to 2.97 Å", "O12 and O19": "1 B at 1.43 to 1.44 Å, 2 Zn at 1.95 to 1.96 Å and 1 Ba at 2.77 to 2.78 Å", "O30": "1 B at 1.36 Å, 1 Zn at 1.96 Å (B–O–Zn 114°) and 1 Pb at 2.40 Å", "O31": "1 B at 1.39 Å, 1 Zn at 1.99 Å (B–O–Zn 117°) and 2 Pb at 2.30 and 2.92 Å"}, "shortest_distances_of_other_pairs_Å": {"Zn–Zn": 2.86, "Pb–B": 2.94, "Ba–B": 3.07, "Pb–Zn": 3.24, "Ba–Zn": 3.48, "Pb–Pb": 3.64}, "lowest_mixture_of_other_formulas": [{"formula": "Ba2Zn2B6O13", "space_group": "P-1", "share_of_atoms": 0.836, "formation_energy_eV_per_atom": -2.634}, {"formula": "Pb2B2O5", "space_group": "P1", "share_of_atoms": 0.164, "formation_energy_eV_per_atom": -2.056, "structure_is_from": "the Materials Project"}], "energy_above_that_mixture_meV_per_atom": -4}, "notes_on_the_results": {"notes": ["Through its 10 O, each Ba shares faces with 0 to 1 Ba and 1 B, edges with 0 to 2 Ba, 0 to 1 Pb, 0 to 2 Zn and 2 to 3 B, and corners with 2 Ba, 0 to 1 Pb, 3 to 4 Zn and 6 to 8 B. Through its 4 O, Pb1 shares edges with 1 Ba and 1 Pb, and corners with 1 Ba, 1 Pb (Pb–O–Pb 122°), 2 Zn and 4 B. Through its 5 O, Pb2 shares edges with 1 Ba, 1 Pb, 1 Zn and 1 B, and corners with 1 Ba, 1 Pb (Pb–O–Pb 122°), 1 Zn and 3 B. Through its 4 O, Zn1 shares an edge with 1 Ba, and corners with 3 Ba, 2 Pb and 4 B. Through their 4 O, Zn2 and Zn3 each share edges with 1 Ba and 1 Zn, and corners with 4 Ba and 4 B. Through its 4 O, Zn4 shares edges with 1 Ba and 1 Pb, and corners with 3 Ba, 1 Pb and 4 B. Through its 3 to 4 O, each B shares a face with 0 to 1 Ba, edges with 0 to 1 Ba and 0 to 1 Pb, and corners with 0 to 3 Ba, 0 to 3 Pb, 1 to 2 Zn and 1 to 3 B (B–O–B 120 to 134°).", "The formation energy is relative to bcc Ba, fcc Pb, hcp Zn, α-rhombohedral B and O₂ molecules.", "The relaxed crystal is itself among the listed phases, one from the Materials Project, and the Materials Project or the COD lists a sample in its space group.", "No moments survive from a start with parallel spins.", "The band gap is indirect, from the zone-boundary point k = (0, 0, 0.5) to a point near k = (0.5, 0.22, 0.17). The least direct gap lies at a point near k = (0.47, 0.2, 0.61). Here k is in the reciprocal axes of the conventional cell.", "Its band edges weren't searched for again with spin–orbit coupling, so its gap with that may be too wide."]}, "run_times": {"relaxation_and_ground_state": ["The learned potential PET-MAD, first guess at the structure, which DFT may not use (55 atoms): 39 s on 4 vCPUs (AMD EPYC).", "r²SCAN single point, 3 runs (55 atoms): from 15 s (12 k-points) to 58 s (72 k-points) on 16 vCPUs (AMD EPYC), summing to 1.9 min.", "r²SCAN relaxation (55 atoms, 24 k-points, 8 steps): 49 s on 16 vCPUs (AMD EPYC).", "r²SCAN single point with band energies, 3 runs (55 atoms, 24 k-points): from 32 s (bands at 15 k-points) to 68 s (bands at 67 k-points) on 16 vCPUs (AMD EPYC), summing to 2.5 min.", "r²SCAN+SOC single point with band energies (55 atoms, 12 k-points, bands at 15 k-points): 78 s on 16 vCPUs (AMD EPYC).", "Together these used 1.8 vCPU-hours."]}}